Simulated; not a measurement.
{"formula": "Y3AgAu2In3", "space_group": "P-62m", "property": "orbital make-up of the electronic states", "method": {"name": "r²SCAN, with Löwdin's projections of the states", "program": "our DFT code", "known_error": "In our tests on 61 crystals, our DFT code and VASP agreed within 0.05 eV on a centre and 1 point on a share nine times in ten, but another choice of orbitals often changes a share by 10 to 60% of itself, and typically moves a centre by 0.1 eV, or by 0.3 for an early metal's d and 0.7 for a metal's p."}, "notes": ["Our DFT code projects the states on free atoms' orbitals, made orthogonal by Löwdin's method, and our own script averages over energy, so counts and shares are approximate.", "A shell's centre is the mean energy of the middle 80% of its filled states, over all its element's atoms, and its marks are the means around their 10% and 90% points. Its count includes its share of the bonds, so a formally empty shell has one too.", "Energies are from the Fermi level, and states are counted down to −12 eV, or −17 for Y 4d, In 5s and In 5p. A shell may have gaps between its marks, so its centre is a mean and needn't be a level. Weight in a distant band can pull a mark far out, and the centre too.", "Densities of states are of both spins, and are converged to about 5%, except beside narrow peaks and in dips. Those at the Fermi level are averaged over about 0.1 eV, so beside a steep edge they take in its tail.", "The rest of the states lies in shells that aren't named, such as most elements' outer s, or in no orbital, as between the atoms. Most metals' empty p shells aren't projected on, so their neighbours' counts and shares take in part of that weight.", "The d shell of Y is wide enough to take in part of the neighbours' states, so its weight in the filled states and at the Fermi level can be too high.", "These states are calculated without spin–orbit coupling, which would split Au 5d and In 5p."], "values": {"filled_shells": {"Y 4d": {"electrons_per_atom": 2.1, "centre_eV": -2.47, "lower_mark_eV": -6.2, "upper_mark_eV": -0.4}, "Ag 4d": {"electrons_per_atom": 9.7, "centre_eV": -5.67, "lower_mark_eV": -6.3, "upper_mark_eV": -4.9}, "Au 5d": {"electrons_per_atom": 9.5, "centre_eV": -5.21, "lower_mark_eV": -5.7, "upper_mark_eV": -4.5}, "In 5s": {"electrons_per_atom": 1.2, "centre_eV": -6.03, "lower_mark_eV": -8.1, "upper_mark_eV": -2.3}, "In 5p": {"electrons_per_atom": 2.5, "centre_eV": -2.68, "lower_mark_eV": -6.2, "upper_mark_eV": -0.6}}, "states_at_the_fermi_level_per_eV_per_atom": 0.33, "mean_states_per_eV_per_atom_in_ranges_from_the_fermi_level": {"−1.5 to 0 eV": 0.52, "−0.3 to 0 eV": 0.36, "0 to 0.3 eV": 0.29, "0 to 1.5 eV": 0.52}, "shares_at_the_fermi_level_percent": {"Y 4d": 51, "In 5p": 27, "Au 5d": 4, "In 5s": 3, "Ag 4d": 1, "the rest": 15}, "states_at_the_fermi_level_per_eV_per_atom_of_its_element": {"Y 4d": 0.51, "Ag 4d": 0.031, "Au 5d": 0.056, "In 5s": 0.026, "In 5p": 0.27}}, "structure": {"cell": {"a": 7.769, "c": 3.934}, "sites": [["Y", "3f", 0.4079, 0, 0], ["Ag", "1a", 0, 0, 0], ["Au", "2d", "1/3", "2/3", 0.5], ["In", "3g", 0.7398, 0, 0.5]], "relaxed_in": "r²SCAN", "starting_structure": "a calculated one from the Open Quantum Materials Database"}, "ground_state": {"method": "r²SCAN", "program": "our DFT code", "energy_above_hull_meV_per_atom": 0, "magnetic_order": "none"}, "notes_on_the_results": {"notes": ["Within 1.5 eV of the Fermi level the density of states, per eV and atom and averaged over about 0.1 eV, is highest (0.76) at +1.00 eV. Within 1.5 eV of the Fermi level it is lowest (0.26) at +0.25 eV."]}, "run_times": {"this_property": ["Our DFT code, r²SCAN single point with density of states (9 atoms, 324 k-points, 1,700-point k-mesh for the density of states): 29 s on 16 vCPUs (AMD EPYC)."]}}